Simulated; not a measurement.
{"formula": "NbIr", "space_group": "P4/mmm", "property": "the elastic constants, and the bulk, shear and Young's moduli", "method": {"name": "small strains, starting from the crystal as relaxed in PBEsol", "program": "our DFT code", "run_in": "PBEsol", "as_run": ["Our DFT code strained the relaxed crystal, in PBEsol."], "in_general": "The cell is strained slightly along each independent direction, its atoms are relaxed, and the elastic constants are read from the stresses, in the ground state's own method and magnetic order. The moduli are Hill's means for a dense polycrystal at 0 K. They say how a perfect crystal gives at first, and nothing of when it yields or breaks. Our DFT code, VASP or ABINIT gives the forces and stresses, and our own scripts fit the constants to them. Outside our DFT code they also relax the atoms, and they correct VASP's stress for its cutoff."}, "notes": ["Our DFT code strained the relaxed crystal, in PBEsol."], "structure": {"cell": {"a": 2.84, "c": 3.857}, "sites": [["Nb", "1a", 0, 0, 0], ["Ir", "1d", 0.5, 0.5, 0.5]], "relaxed_in": "PBEsol", "starting_structure": "a measured one from the Crystallography Open Database"}, "values": {"bulk_modulus_in_GPa": 284, "shear_modulus_in_GPa": 117, "Young's_modulus_in_GPa": 307}, "notes_on_the_results": {"notes": ["Elastic constants in GPa (atoms relaxed under strains of about 2%, x along a and y in the plane of a and b): C₁₁ = 473, C₁₂ = 147, C₁₃ = 211, C₃₃ = 475, C₄₄ = 147, C₆₆ = 53.2.", "A polycrystal, by Hill's mean: bulk modulus 284 GPa, shear modulus 117 GPa, Young's modulus 307 GPa, Poisson's ratio 0.32."]}, "run_times": {"this_calculation": ["Our DFT code, PBEsol relaxation in a fixed cell for the elastic constants, 4 runs (2 atoms, 17,661 k-points, 1 step): 4 to 10 s each on 16 vCPUs (AMD EPYC), summing to 29 s."]}}